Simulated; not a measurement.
{"formula": "Ba2Ag2Ga3", "space_group": "C2/m", "property": "electric field gradients and quadrupole couplings", "method": {"name": "r²SCAN", "program": "dft", "known_error": "In our tests on 74 crystals, 83 quadrupole couplings of various elements lay typically 10% from the measured ones, and within 25% four times in five, though small ones can be far off."}, "notes": ["The gradients are for atoms at rest. Vzz is the tensor's principal value of largest size. A coupling is the size of eQVzz/h, for the isotope's tabulated quadrupole moment Q (Stone, IAEA, INDC(NDS)-0833, 2021). A site's number counts its element's sites in the structure's order."], "caution": "Some of these results are doubtful; see the notes after them.", "values": {"sites": {"Ba": {"Vzz_1e21_V_per_m2": 7.91, "asymmetry": 0.7, "isotope": "137Ba", "quadrupole_coupling_size_MHz": 45.1, "highest_NQR_line_MHz": 24.3}, "Ag": {"Vzz_1e21_V_per_m2": 12.3, "asymmetry": 0.42}, "Ga1": {"Vzz_1e21_V_per_m2": 10.5, "asymmetry": 0.89, "Vzz_axis": "along b", "isotope": "69Ga", "quadrupole_coupling_size_MHz": 43.4, "highest_NQR_line_MHz": 24.4}, "Ga2": {"Vzz_1e21_V_per_m2": 1.61, "asymmetry": 0.9, "Vzz_axis": "towards a neighbouring Ga", "isotope": "69Ga", "quadrupole_coupling_size_MHz": 6.66, "highest_NQR_line_MHz": 3.75}}}, "structure": {"cell": {"a": 11.345, "b": 4.927, "c": 6.842, "beta": 109.05}, "sites": [["Ba", "4i", 0.3517, 0, 0.2064], ["Ag", "4i", 0.3285, 0, 0.667], ["Ga", "2a", 0, 0, 0], ["Ga", "4i", 0.0815, 0, 0.3919]], "relaxed_in": "r²SCAN", "starting_structure": "a calculated one from the Alexandria database"}, "ground_state": {"method": "r²SCAN", "program": "dft", "energy_above_hull_meV_per_atom": 123, "magnetic_order": "none"}, "notes_on_the_results": {"notes": ["By Löwdin's projections, Ga1's p orbital along the axis of Vzz holds 0.60 electrons, and the two across it 0.79 each on average; Ga2's p orbital along the axis of Vzz holds 0.73 electrons, and the two across it 0.80 each on average. These counts move charge from anions to cations, so they compare only between sites with like neighbours, and to about 0.03 electron. In our tests an imbalance of under 0.2 electron followed the gradient poorly.", "At Ba and Ag, a coarser mesh of k-points may change the gradient by up to a quarter, or by 0.04 × 10²¹ V/m² where it is small.", "Where the asymmetry is near 1, Vzz's sign and axis say little."]}, "run_times": {"this_property": ["r²SCAN single point with electric field gradients, 2 runs (7 atoms): 20 s (2,160 k-points) and 25 s (1,080 k-points) on 16 vCPUs.", "r²SCAN single point (7 atoms, 540 k-points): 38 s on 16 vCPUs (Intel Xeon).", "Together these used 22 vCPU-minutes."]}}